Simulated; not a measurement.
{"material": "amorphous BLaO₃ on GaSb", "family": "amorphous insulators on silicon, germanium and other cubic channels", "design": {"channel": "GaSb", "host": "La", "guest": "B", "share": 0.5, "nitrogen": 0}, "what": "one cell of amorphous BLaO₃", "formula": "La21B21O63", "method": "Quenched from the melt with the learned potential PET-MAD, which also gave the vibrations, and relaxed with its cell in r²SCAN (our DFT code). The gap with vibrations is from one snapshot, so its difference from the gap at rest is noisy. A gap is at Γ. It passes over one filled level for every 20 anions, and up to as many empty ones that are spread over fewer than ten atoms. The optical permittivity is from r²SCAN in VASP.", "check_against_measurements": {"summary": "This method failed its check, against internal photoemission from one group on 12 channels and photoemission from seven groups on silicon. Between channels, a change in the insulator's conduction edge over the channel's valence edge was 0.68 eV off (root mean square), where 0.5 was allowed and predicting no change gives 0.70. A change of insulator was 0.69 eV off for electrons, against 0.64, and 0.87 for holes, against 0.92. Without silica, both were about twice as far off as predicting no change. Against internal photoemission, the conduction edges of insulators other than silica lay 0.5 eV too low on silicon, on average, and 0.5 eV too high on germanium. Barriers for holes were 0.7 eV too high on average, and Al₂O₃'s and HfO₂'s on silicon 0.9 to 2.3 eV too high. Nine of the alloy channels weren't compared, SiGe among them. The channel's gap, which the barrier for electrons subtracts, is unchecked, as are the density, the permittivity and the bonds.", "properties": {}}, "caveats": ["By our own rule, a cell is partly crystallised if its cations' strongest Bragg peak is over half a perfect crystal's. Glassy ones have 0.15 to 0.4 of it, and some lie between.", "The hybrid's gaps of these glasses can miss those of real films by about 2 eV either way. Silica's is 9.9 eV against a measured 8.9 (Afanas'ev and Stesmans, 2000)."], "quench_ps": 13.8, "partly_crystallised": false, "density_g_cm3": 4.396, "optical_permittivity_zz": 3.105, "gap_ev": {"r2scan": 4.8, "hse06": 5.596, "dielectric_dependent_pbe0": 7.011, "dielectric_dependent_pbe0_with_vibrations": 6.644}, "cations": {"B": {"anions_around": 3.0, "median_bond_angstrom": 1.374}, "La": {"anions_around": 7.095, "median_bond_angstrom": 2.499}}, "largest_force_left_ev_angstrom": 0.033, "structure_from_learned_potential": {"lattice_angstrom": [[11.6, 0.0, 0.0], [0.0, 11.6, 0.0], [0.0, 0.0, 11.6]], "sites_fractional": [["B", 0.6562, 0.1411, 0.2125], ["O", 0.3627, 0.3345, 0.1165], ["O", 0.1152, 0.6783, 0.0245], ["B", 0.5296, 0.9512, 0.2045], ["La", 0.6464, 0.8263, 0.8418], ["O", 0.6529, 0.4804, 0.3211], ["O", 0.7734, 0.1517, 0.2388], ["La", 0.7019, 0.7767, 0.5072], ["O", 0.9127, 0.3158, 0.5589], ["O", 0.2401, 0.59, 0.5972], ["O", 0.7594, 0.6919, 0.7237], ["O", 0.4935, 0.3823, 0.5455], ["O", 0.4126, 0.5595, 0.223], ["O", 0.4088, 0.2077, 0.6143], ["La", 0.0736, 0.9716, 0.5211], ["B", 0.8573, 0.7206, 0.2647], ["La", 0.9989, 0.8562, 0.8469], ["O", 0.8645, 0.2969, 0.1289], ["B", 0.3177, 0.6132, 0.2582], ["La", 0.4816, 0.3625, 0.2926], ["O", 0.8256, 0.8576, 0.9454], ["B", 0.5673, 0.9426, 0.6079], ["B", 0.1996, 0.4401, 0.3596], ["La", 0.9393, 0.6014, 0.0545], ["O", 0.5949, 0.2325, 0.182], ["O", 0.3552, 0.477, 0.9743], ["O", 0.533, 0.4408, 0.0801], ["La", 0.688, 0.3317, 0.0085], ["O", 0.3095, 0.9144, 0.8265], ["O", 0.5619, 0.9226, 0.4896], ["O", 0.1515, 0.1152, 0.1332], ["O", 0.6694, 0.9229, 0.6615], ["B", 0.9636, 0.7457, 0.5627], ["B", 0.9924, 0.8875, 0.2761], ["O", 0.0315, 0.0081, 0.7209], ["La", 0.167, 0.6891, 0.4353], ["O", 0.0383, 0.9723, 0.0296], ["O", 0.2785, 0.3543, 0.376], ["O", 0.9071, 0.2776, 0.3278], ["La", 0.1076, 0.2127, 0.3199], ["B", 0.3031, 0.9124, 0.9431], ["O", 0.9598, 0.9979, 0.2743], ["B", 0.6362, 0.5602, 0.4071], ["B", 0.0759, 0.0834, 0.0467], ["La", 0.0422, 0.1875, 0.7774], ["La", 0.2486, 0.9294, 0.193], ["O", 0.2232, 0.5425, 0.2988], ["B", 0.63, 0.1088, 0.928], ["O", 0.2207, 0.4539, 0.8284], ["O", 0.2653, 0.8116, 0.0016], ["La", 0.2944, 0.3871, 0.628], ["La", 0.3392, 0.7663, 0.6869], ["B", 0.3337, 0.4774, 0.8561], ["B", 0.4214, 0.4193, 0.0581], ["O", 0.0393, 0.7684, 0.6516], ["O", 0.5977, 0.6662, 0.9582], ["O", 0.0742, 0.1875, 0.5323], ["O", 0.8695, 0.5201, 0.7025], ["O", 0.2974, 0.727, 0.2718], ["O", 0.5647, 0.6518, 0.3967], ["O", 0.8962, 0.6103, 0.2624], ["O", 0.9666, 0.407, 0.9895], ["O", 0.5787, 0.0062, 0.9048], ["O", 0.5464, 0.8521, 0.1478], ["O", 0.4137, 0.4841, 0.7723], ["O", 0.9032, 0.8339, 0.514], ["O", 0.528, 0.7098, 0.6858], ["O", 0.0365, 0.1707, 0.9758], ["La", 0.6034, 0.5303, 0.6874], ["O", 0.2498, 0.8616, 0.5318], ["O", 0.2321, 0.2109, 0.823], ["La", 0.0704, 0.5606, 0.7225], ["La", 0.1993, 0.3114, 0.0022], ["O", 0.5705, 0.2089, 0.8951], ["O", 0.7529, 0.7582, 0.2971], ["La", 0.5871, 0.6598, 0.1819], ["O", 0.0924, 0.4313, 0.4042], ["O", 0.7334, 0.1216, 0.985], ["O", 0.0859, 0.8483, 0.3348], ["O", 0.7389, 0.556, 0.0548], ["O", 0.9303, 0.8043, 0.207], ["O", 0.5063, 0.2082, 0.4339], ["O", 0.0913, 0.3544, 0.6493], ["B", 0.1926, 0.7265, 0.9533], ["B", 0.9694, 0.3476, 0.0907], ["O", 0.6276, 0.0258, 0.209], ["O", 0.7073, 0.5569, 0.5047], ["La", 0.3914, 0.0322, 0.4625], ["O", 0.2135, 0.0526, 0.3718], ["B", 0.8449, 0.6185, 0.7589], ["O", 0.4646, 0.9692, 0.6617], ["B", 0.6674, 0.5725, 0.9588], ["B", 0.4788, 0.2646, 0.5336], ["La", 0.8812, 0.4645, 0.4324], ["B", 0.0241, 0.2909, 0.5695], ["O", 0.3282, 0.0044, 0.0084], ["O", 0.4318, 0.9837, 0.2618], ["O", 0.187, 0.7119, 0.8367], ["O", 0.9736, 0.6373, 0.5139], ["B", 0.8483, 0.2442, 0.2374], ["O", 0.9224, 0.6519, 0.8485], ["O", 0.0652, 0.346, 0.1567], ["La", 0.8231, 0.9712, 0.1052], ["La", 0.407, 0.1005, 0.8141], ["O", 0.672, 0.4891, 0.8744]]}, "structure_after_r2scan": {"lattice_angstrom": [[11.484, -0.312, -0.224], [-0.312, 11.704, 0.334], [-0.224, 0.334, 11.69]], "sites_fractional": [["B", 0.6464, 0.1374, 0.2077], ["O", 0.3653, 0.3423, 0.1222], ["O", 0.1233, 0.7097, 0.0189], ["B", 0.5043, 0.9595, 0.1989], ["La", 0.654, 0.8403, 0.8382], ["O", 0.6395, 0.4903, 0.3319], ["O", 0.7683, 0.146, 0.224], ["La", 0.6898, 0.7801, 0.509], ["O", 0.8844, 0.3589, 0.5602], ["O", 0.2208, 0.5841, 0.5816], ["O", 0.7647, 0.7021, 0.7449], ["O", 0.4847, 0.3878, 0.541], ["O", 0.3972, 0.5555, 0.2342], ["O", 0.3969, 0.2222, 0.6329], ["La", 0.0752, 0.9536, 0.5465], ["B", 0.8694, 0.7463, 0.267], ["La", 0.0113, 0.8405, 0.8623], ["O", 0.8707, 0.2954, 0.1217], ["B", 0.3023, 0.6078, 0.2573], ["La", 0.4712, 0.3632, 0.3041], ["O", 0.8408, 0.9071, 0.9228], ["B", 0.5621, 0.9484, 0.5929], ["B", 0.1771, 0.4435, 0.3566], ["La", 0.9663, 0.5852, 0.0751], ["O", 0.5894, 0.2343, 0.1944], ["O", 0.3626, 0.4724, 0.9633], ["O", 0.5319, 0.4652, 0.0954], ["La", 0.6719, 0.3438, 0.02], ["O", 0.4401, 0.8181, 0.836], ["O", 0.5516, 0.9214, 0.4783], ["O", 0.2099, 0.0978, 0.084], ["O", 0.6653, 0.927, 0.6494], ["B", 0.955, 0.7306, 0.5684], ["B", 0.007, 0.9273, 0.2679], ["O", 0.0784, 0.9904, 0.7365], ["La", 0.1388, 0.6941, 0.4103], ["O", 0.0691, 0.9479, 0.0392], ["O", 0.2597, 0.3675, 0.3885], ["O", 0.8721, 0.2941, 0.325], ["La", 0.0745, 0.2143, 0.3619], ["B", 0.3696, 0.838, 0.9203], ["O", 0.9928, 0.0418, 0.2612], ["B", 0.6248, 0.5683, 0.4139], ["B", 0.1064, 0.0621, 0.0366], ["La", 0.0514, 0.1682, 0.7765], ["La", 0.2621, 0.8902, 0.1385], ["O", 0.1967, 0.5419, 0.2833], ["B", 0.6311, 0.1327, 0.9128], ["O", 0.2175, 0.4474, 0.8207], ["O", 0.3235, 0.744, 0.9924], ["La", 0.2816, 0.3948, 0.6199], ["La", 0.3525, 0.7292, 0.6673], ["B", 0.3311, 0.4807, 0.8468], ["B", 0.4229, 0.4305, 0.062], ["O", 0.0139, 0.7574, 0.6684], ["O", 0.6521, 0.6905, 0.9932], ["O", 0.9988, 0.1895, 0.5612], ["O", 0.8449, 0.5206, 0.7415], ["O", 0.2884, 0.7212, 0.2666], ["O", 0.5548, 0.6571, 0.3959], ["O", 0.9473, 0.6591, 0.268], ["O", 0.011, 0.4053, 0.009], ["O", 0.5927, 0.0266, 0.8834], ["O", 0.4961, 0.8567, 0.151], ["O", 0.4055, 0.5084, 0.7607], ["O", 0.9089, 0.8155, 0.4982], ["O", 0.5426, 0.6947, 0.6454], ["O", 0.0289, 0.1394, 0.9832], ["La", 0.6157, 0.5237, 0.6947], ["O", 0.2387, 0.8438, 0.5284], ["O", 0.2372, 0.201, 0.8314], ["La", 0.053, 0.55, 0.7222], ["La", 0.2076, 0.2956, 0.0034], ["O", 0.5564, 0.223, 0.8913], ["O", 0.7568, 0.7277, 0.2928], ["La", 0.5723, 0.6708, 0.1867], ["O", 0.068, 0.4311, 0.3964], ["O", 0.7368, 0.1574, 0.9677], ["O", 0.1053, 0.8765, 0.3079], ["O", 0.7676, 0.5384, 0.0683], ["O", 0.9075, 0.8593, 0.2281], ["O", 0.4791, 0.2094, 0.449], ["O", 0.0695, 0.3501, 0.6587], ["B", 0.2139, 0.7079, 0.9459], ["B", 0.9882, 0.3299, 0.0998], ["O", 0.6099, 0.0253, 0.1933], ["O", 0.7013, 0.5654, 0.5096], ["La", 0.3745, 0.0218, 0.4468], ["O", 0.1923, 0.0891, 0.4551], ["B", 0.8385, 0.6223, 0.7903], ["O", 0.4629, 0.9833, 0.641], ["B", 0.6914, 0.5845, 0.9828], ["B", 0.461, 0.2701, 0.5432], ["La", 0.8577, 0.4806, 0.4103], ["B", 0.9801, 0.3019, 0.586], ["O", 0.3276, 0.9406, 0.9404], ["O", 0.4094, 0.999, 0.2493], ["O", 0.1962, 0.6953, 0.8318], ["O", 0.9667, 0.6224, 0.5302], ["B", 0.8362, 0.247, 0.2305], ["O", 0.921, 0.6462, 0.88], ["O", 0.076, 0.294, 0.1694], ["La", 0.8573, 0.021, 0.0718], ["La", 0.4064, 0.0914, 0.8012], ["O", 0.6576, 0.5134, 0.8963]]}, "run_times": ["r²SCAN and HSE06 on the channel's crystal in our DFT code (8 atoms): 64 s on 16 vCPUs (AMD EPYC).", "melt, quench and vibrations of the glass with PET-MAD, 6 runs (105 atoms): 2,543 to 3,599 s each on 4 vCPUs (AMD EPYC).", "r²SCAN relaxation of the glass in our DFT code, 6 runs (105 atoms): 509 to 1,582 s each on 16 vCPUs (AMD EPYC, Intel Xeon).", "levels of the glass in our DFT code, once with HSE06 and twice with dielectric-dependent PBE0, 6 runs (105 atoms): 310 to 677 s each on 16 vCPUs (AMD EPYC, Intel Xeon).", "melt and quench of the insulator on the channel with PET-MAD, 10 runs (260 atoms): 975 to 1,771 s each on 16 vCPUs (AMD EPYC).", "r²SCAN relaxation of the stack in our DFT code, 10 runs (260 atoms): 369 to 1,044 s each on 16 vCPUs (AMD EPYC, Intel Xeon)."]}